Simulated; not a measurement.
{"formula": "Ge2TeSe", "space_group": "R3m", "property": "infrared spectrum", "method": {"name": "r²SCAN+rVV10, from the harmonic vibrations at Γ and the Born charges, with the response to a field in r²SCAN", "program": "dft", "known_error": "In our tests of r²SCAN on 200 measured infrared and Raman lines of 41 crystals, half of the frequencies were within 1.6% and nine in ten within 7%, soft ones worst, but no intensity was compared with a measurement."}, "notes": ["By symmetry, the optical modes are 3A1 + 3E, seen in both Raman and infrared spectra.", "Only a few kinds of bond are examined in naming a mode's motion, so it may also stretch others.", "The lines are at their harmonic, transverse frequencies. Stability away from Γ wasn't calculated. Intensities are areas, averaged over directions and for a mole of the formula as it's written. A relative one has the largest as 100. Brackets give the direction of the field that is absorbed. Only the main shares of the kinetic energy are given.", "The remaining notes are on the crystal's structure and ground state.", "With spin–orbit coupling a gap in r²SCAN+rVV10 is usually too narrow, so it needn't be nearer the real one than the gap without."], "caution": "Some of these results are doubtful; see the notes after them.", "structure": {"cell": {"a": 3.941, "c": 23.933}, "sites": [["Ge", "3a", 0, 0, 0], ["Ge", "3a", 0, 0, 0.17], ["Te", "3a", 0, 0, 0.5681], ["Se", "3a", 0, 0, 0.3864]], "relaxed_in": "r²SCAN+rVV10", "starting_structure": "a calculated one from the Alexandria database"}, "values": {"infrared_active_lines": 6, "strongest_line_cm-1": null}, "ground_state": {"method": "r²SCAN+rVV10", "program": "dft", "energy_above_hull_meV_per_atom": 85, "magnetic_order": "none"}, "notes_on_the_results": {"notes": ["In r²SCAN+rVV10 the gap is only 0.26 eV, under the 0.3 eV that we ask of an infrared spectrum. So the spectrum's numbers are only as calculated, and none but the number of lines counts as a value.", "The Born charges, as means over directions and each element's atoms, are 2.40 for Ge, −1.73 for Te and −3.07 for Se. A line's dipole needn't follow from the mean Born charges, since their principal values run from 0.88 to 3.70 for Ge, from −1.93 to −1.33 for Te and from −3.72 to −1.78 for Se.", "Spin–orbit coupling more than halves the gap in r²SCAN+rVV10, so these values, which leave it out, may be far off.", "The remaining notes are on the crystal's structure and ground state.", "Another structure of this formula, one from the Materials Project in space group R-3m, whose strongest bonds, judged by their lengths, form a three-dimensional network, lies 11 meV per atom below the crystal.", "In r²SCAN+rVV10, a gap as narrow as this crystal's is often half the real one, or less."]}, "run_times": {"this_property": ["r²SCAN+rVV10 finite-difference Γ-point phonons with their ground state (4 atoms, 256 k-points): 17 s on 16 vCPUs (AMD EPYC).", "r²SCAN DFPT permittivity and Born charges with their ground state (4 atoms, 256 k-points, 864-point k-mesh for the density and further k-points of its own for the field's response): 77 s on 4 vCPUs (AMD EPYC).", "Together these used 9.7 vCPU-minutes."]}}